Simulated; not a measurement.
{"formula": "C2H14F4O5SZr", "space_group": "P-1", "property": "orbital make-up of the electronic states", "method": {"name": "r²SCAN+rVV10, with Löwdin's projections of the states", "program": "our DFT code", "known_error": "In our tests on 61 crystals, our DFT code and VASP agreed within 0.05 eV on a centre and 1 point on a share nine times in ten, but another choice of orbitals often changes a share by 10 to 60% of itself, and typically moves a centre by 0.1 eV, or by 0.3 for an early metal's d and 0.7 for a metal's p."}, "notes": ["Our DFT code projects the states on free atoms' orbitals, made orthogonal by Löwdin's method, and our own script averages over energy, so counts and shares are approximate.", "A shell's centre is the mean energy of the middle 80% of its filled states, over all its element's atoms, and its marks are the means around their 10% and 90% points. Its count includes its share of the bonds, so a formally empty shell has one too.", "What a shell has below the lowest energy that is counted, as in the 2s bands of N, O and F, is left out, so its count can be short.", "Energies are from the valence-band top, and states are counted down to −12 eV. A shell may have gaps between its marks, so its centre is a mean and needn't be a level. Weight in a distant band can pull a mark far out, and the centre too.", "The shares of the highest filled and the lowest empty state are means over any states that are degenerate with them. Those within 0.3 eV can differ, since a flatter band nearby can outweigh that state.", "The rest of the states lies in shells that aren't named, such as most elements' outer s, or in no orbital, as between the atoms. Most metals' empty p shells aren't projected on, so their neighbours' counts and shares take in part of that weight.", "The remaining notes are on the crystal's structure and ground state.", "In a crystal of molecules, the gap in r²SCAN+rVV10 was typically 35 to 45% narrower than by G₀W₀ in our tests."], "structure": {"cell": {"a": 7.163, "b": 8.175, "c": 9.142, "alpha": 97.48, "beta": 97.87, "gamma": 108.8}, "sites": [["Zr", "2i", 0.1769, 0.3176, 0.2369], ["H", "2i", 0.1246, 0.9204, 1.0002], ["H", "2i", 0.1794, 0.8278, 0.2208], ["H", "2i", 0.1901, 0.2799, 0.8241], ["H", "2i", 0.218, 0.7741, 0.9548], ["H", "2i", 0.1857, 0.9343, 0.4065], ["H", "2i", 0.2055, 0.1946, 0.6354], ["H", "2i", 0.2449, 0.9223, 0.7027], ["H", "2i", 0.3435, 0.4198, 0.7188], ["H", "2i", 0.3398, 0.8033, 0.3792], ["H", "2i", 0.4219, 0.6573, 0.0505], ["H", "2i", 0.4432, 0.0531, 0.8087], ["H", "2i", 0.4663, 0.6447, 0.5652], ["H", "2i", 0.447, 0.2051, 0.0326], ["H", "2i", 0.5059, 0.1813, 0.3135], ["C", "2i", 0.2069, 0.3088, 0.7124], ["C", "2i", 0.1977, 0.8189, 0.3394], ["O", "2i", 0.0113, 0.5203, 0.7617], ["O", "2i", 0.0914, 0.8001, 0.9447], ["O", "2i", 0.3909, 0.9631, 0.717], ["O", "2i", 0.4483, 0.7757, 0.0275], ["O", "2i", 0.4471, 0.2733, 0.3445], ["S", "2i", -0.0006, 0.6316, 0.3633], ["F", "2i", 0.0161, 0.1482, 0.353], ["F", "2i", 0.2172, 0.1144, 0.0989], ["F", "2i", 0.309, 0.5063, 0.4239], ["F", "2i", 0.3393, 0.4661, 0.1093]], "relaxed_in": "r²SCAN+rVV10", "starting_structure": "a measured one from the Crystallography Open Database"}, "values": {"filled_shells": {"Zr 4d": {"electrons_per_atom": 1.6, "centre_eV": -4.34, "lower_mark_eV": -6.3, "upper_mark_eV": -3.0}, "H 1s": {"electrons_per_atom": 0.5, "centre_eV": -5.71, "lower_mark_eV": -8.3, "upper_mark_eV": -3.2}, "C 2p": {"electrons_per_atom": 3.4, "centre_eV": -4.45, "lower_mark_eV": -6.3, "upper_mark_eV": -2.3}, "O 2p": {"electrons_per_atom": 5.0, "centre_eV": -3.78, "lower_mark_eV": -7.6, "upper_mark_eV": -1.2}, "S 3p": {"electrons_per_atom": 2.6, "centre_eV": -3.96, "lower_mark_eV": -6.1, "upper_mark_eV": -0.1}, "F 2p": {"electrons_per_atom": 5.6, "centre_eV": -3.25, "lower_mark_eV": -4.8, "upper_mark_eV": -2.4}}, "shares_within_0.3_eV_of_the_valence_band_top_percent": {"O 2p": 40, "S 3p": 31, "C 2p": 9, "H 1s": 5, "F 2p": 3, "Zr 4d": 1, "the rest": 10}, "shares_within_0.3_eV_of_the_conduction_band_bottom_percent": {"Zr 4d": 78, "F 2p": 10, "O 2p": 3, "S 3p": 2, "H 1s": 1, "C 2p": 1, "the rest": 4}, "shares_of_the_highest_filled_state_percent": {"O 2p": 36, "S 3p": 32, "C 2p": 10, "H 1s": 5, "F 2p": 4, "Zr 4d": 1, "the rest": 11}, "shares_of_the_lowest_empty_state_percent": {"Zr 4d": 70, "F 2p": 7, "S 3p": 6, "O 2p": 4, "H 1s": 3, "C 2p": 2, "the rest": 8}}, "ground_state": {"method": "r²SCAN+rVV10", "program": "our DFT code", "energy_above_hull_meV_per_atom": 53, "magnetic_order": "none"}, "notes_on_the_results": {"notes": ["The remaining notes are on the crystal's structure and ground state.", "Its volume ends 8% smaller than in the measured structure from which it began. The calculation leaves out thermal and zero-point expansion."]}, "run_times": {"this_property": ["Our DFT code, r²SCAN+rVV10 single point with density of states (54 atoms, 48 k-points, 504-point k-mesh for the density of states): 2.3 min on 16 vCPUs (AMD EPYC)."]}}